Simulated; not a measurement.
{"formula": "Y4Pt3Sn", "space_group": "Pmm2", "property": "optical response and colour of a metal", "method": {"name": "r²SCAN", "program": "dft", "known_error": "In our tests on 21 metals, its reflectance near 633 nm missed the measured one by 4 percentage points in the median, but by 19 to 28 in copper, TiN and AuAl₂, and in an earlier test by 38 in VN."}, "notes": ["The spectrum is that of independent particles, without local fields or spin–orbit coupling. The free electrons' damping isn't calculated, but taken as 0.1 eV. The transitions between bands are smeared by 0.1 eV, and their lifetimes, which would smooth peaks and dips, are left out.", "A reflectance is a flat surface's at normal incidence, and the colour is that of its mirror reflection in daylight. They and ε are means over polarisations. The film is free-standing and has that mean ε, and the sunlight is AM1.5G. The sphere is far smaller than the wavelength, and a value for a range is a mean over photon energy.", "The lowest plasmon is taken as the first energy at which ε₁ rises through zero with an ε₂ under 2, or under 5 if that zero is sharp. The strongest peak of energy loss can lie far higher. Over 8 eV ε₁ often grazes zero, so the plasmon can be many eV wide, and another zero could have counted. Its energy hasn't been tested against measurement."], "values": {"unscreened_plasma_energy_of_free_electrons_eV": 3.58, "least_unscreened_plasma_energy_over_polarisations_eV": 1.84, "polarisation_of_plasmon_and_onset": "along a", "lowest_plasmon_eV": 12.93, "interband_onset_eV": null, "reflectance_percent": {"450 nm": 46, "550 nm": 45, "633 nm": 49, "650 nm": 51}, "permittivity_at_633_nm": {"ε1": -1.5, "ε2": 14}, "interband_ε2": {"0.5 eV": 42, "0.75 eV": 23, "1 eV": 29, "1.25 eV": 24, "1.5 eV": 21, "2 eV": 13, "3 eV": 11, "5 eV": 8.0}, "plasmonic_quality_−ε1/ε2_at_633_nm": 0.11, "colour_CIELAB": {"L*": 73, "a*": 2, "b*": 0, "C*": 2}, "sunlight_absorbed_by_an_opaque_piece_percent": 45, "daylight_through_a_10_nm_film_percent": 32, "width_of_hyperbolic_range_eV": 0.0, "absorption_of_a_small_sphere_in_water_um2_per_um3": {"400 to 700 nm": 19, "700 to 1350 nm": 6.1}, "mean_interband_ε2_from_800_to_2500_nm": 26}, "structure": {"cell": {"a": 3.89, "b": 4.472, "c": 10.779}, "sites": [["Y", "1a", 0, 0, 0], ["Y", "1b", 0, 0.5, 0.3008], ["Y", "1c", 0.5, 0, 0.5095], ["Y", "1d", 0.5, 0.5, 0.7724], ["Pt", "1a", 0, 0, 0.7323], ["Pt", "1b", 0, 0.5, 0.5642], ["Pt", "1c", 0.5, 0, 0.2375], ["Sn", "1d", 0.5, 0.5, 0.0685]], "relaxed_in": "r²SCAN", "starting_structure": "a guess, made by putting other elements into a known structure and scaling its cell"}, "ground_state": {"method": "r²SCAN", "program": "dft", "energy_above_hull_meV_per_atom": 49, "magnetic_order": "none"}, "notes_on_the_results": {"notes": ["The free electrons' plasma energy is 3.58 eV (4.5 along a, 3.8 along b and 1.8 along c). The plasmon is given for light polarised along a, where the crystal conducts best. That polarisation's ε₁ first rises through zero at 2.06 eV, but with an ε₂ of 9.0 that is too damped to count as a plasmon. The lowest zero that is sharp, or has little loss, is the plasmon at 12.93 eV.", "For light polarised along a, the ε₂ of the transitions between bands is already over 1 at 0.3 eV, the lowest energy that is looked at, so no onset is given. A clear window, in which it stays under 1 just above the plasmon, is looked for only where the plasmon lies under 5 eV.", "At 633 nm, by axis, ε is −1.8 + 8.9i along a, 0.48 + 14i along b and −3.1 + 18i along c. Depending on the polarisation, it reflects 45% along a, 47% along b and 55% along c, a contrast of 10 points.", "The absorption of a small sphere of it in water has no strong, clear peak between 0.5 and 5 eV, but rises to 58 μm² per μm³ by 5 eV. The sphere's plasmon needs ε₁ near −3.5 and a small ε₂.", "From 0.3 eV, the lowest energy that is looked at, to 1.66 eV, ε₁ is negative for one polarisation and positive for another, and that is the widest of several such stretches. But to count as hyperbolic it has to be larger in size than ε₂ in both, and no such range is 0.05 eV wide. Within that stretch it comes nearest at 0.84 eV, where ε is −23 + 30i along a, −0.41 + 26i along b and 21 + 28i along c."]}, "run_times": {"this_property": ["r²SCAN single point with independent-particle optics (8 atoms, 324 k-points, 162-point k-mesh for the optics, 147 bands, k·p interpolation between the k-points): 1.8 min on 4 vCPUs (AMD EPYC)."]}}